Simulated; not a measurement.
{"formula": "CuGe2P3", "space_group": "Cc", "property": "Seebeck coefficient against doping and temperature", "of": {"carriers": "electrons"}, "method": {"name": "Boltzmann equation at a constant relaxation time, on HSE06's bands with spin–orbit coupling, as our own script fitted them to its levels and r²SCAN's", "program": "The DFT code and BoltzTraP2 26.3.1", "known_error": "In our tests on 16 doped crystals with gaps under 1 eV in r²SCAN, it missed 66 measured coefficients by 20 μV/K in the median, and nine in ten by under 70."}, "notes": ["BoltzTraP2 interpolated the bands from 682 k-points that symmetry leaves distinct, and misses further points near the edges by about 2 meV.", "The undoped values hang on the gap, and the coefficient above all on the assumption that electrons and holes have the same relaxation time. At 300 and 600 K they hold only for a perfect crystal, since a real one's defects can outnumber so few carriers. At 300 K the coefficient can be tens of μV/K off, since the sums count no state over 18 kT from the Fermi level.", "Each mass is that of one parabolic band with as many electrons and the same conductivity or Seebeck coefficient. Those are of the electrons alone, and count the undoped crystal's own among them.", "The values without an axis are for grains of all orientations side by side. In so low a symmetry the axes are the conductivity's principal ones, which are found anew at each doping and temperature.", "While one sign of carrier conducts, the coefficient depends on how the relaxation time changes with energy, and not on its length. The second set of values has scattering in proportion to the density of states, which in doped crystals missed measurements by more, nearly always falling short, and sometimes had the wrong sign.", "Doping only moves the Fermi level in the static crystal's bands, which is crude at 10²¹ per cm³. Phonon drag and polarons are left out, and whether the crystal can be so doped or so heated isn't calculated."], "caution": "Some of these results are doubtful; see the notes after them.", "values": {"net_doping_per_cm3": [1e+18, 1e+19, 1e+20, 1e+21], "seebeck_coefficient_microvolt_per_K": {"300 K": [-362, -181, -57, -38], "600 K": [-464, -274, -124, -75], "900 K": [-286, -348, -190, -108]}, "seebeck_coefficient_with_scattering_by_density_of_states_microvolt_per_K": {"300 K": [-300, -131, -17, -7], "600 K": [-396, -207, -44, 0], "900 K": [-319, -256, -81, 0]}, "seebeck_coefficient_by_axis_microvolt_per_K": {"best conducting": {"300 K": [-368, -187, -63, -34], "600 K": [-474, -284, -130, -68], "900 K": [-259, -355, -193, -98]}, "second": {"300 K": [-360, -178, -50, -47], "600 K": [-457, -265, -110, -89], "900 K": [-264, -337, -177, -123]}, "third": {"300 K": [-354, -172, -47, -39], "600 K": [-450, -262, -120, -79], "900 K": [-385, -340, -196, -116]}}, "conductivity_over_relaxation_time_1e18_per_ohm_m_s": {"300 K": [0.13, 1.2, 11, 66], "600 K": [0.12, 1.2, 11, 65], "900 K": [0.19, 1.0, 9.4, 63]}, "conductivity_over_relaxation_time_by_axis_1e18_per_ohm_m_s": {"best conducting": {"300 K": [0.19, 1.8, 19, 110], "600 K": [0.19, 1.9, 18, 110], "900 K": [0.32, 1.7, 16, 110]}, "second": {"300 K": [0.097, 0.94, 8.0, 46], "600 K": [0.087, 0.86, 7.2, 46], "900 K": [0.13, 0.73, 6.2, 46]}, "third": {"300 K": [0.095, 0.9, 6.9, 37], "600 K": [0.082, 0.8, 6.4, 38], "900 K": [0.12, 0.69, 5.9, 38]}}, "undoped_seebeck_coefficient_microvolt_per_K": {"300 K": -68, "600 K": -62, "900 K": -53}, "undoped_seebeck_coefficient_with_scattering_by_density_of_states_microvolt_per_K": {"300 K": -336, "600 K": -275, "900 K": -206}, "undoped_seebeck_coefficient_by_axis_microvolt_per_K": {"best conducting": {"300 K": 333, "600 K": 119, "900 K": 45}, "second": {"300 K": -741, "600 K": -306, "900 K": -160}, "third": {"300 K": -662, "600 K": -375, "900 K": -245}}, "undoped_conductivity_over_relaxation_time_1e18_per_ohm_m_s": {"300 K": 6.3e-06, "600 K": 0.0097, "900 K": 0.15}, "undoped_conductivity_over_relaxation_time_by_axis_1e18_per_ohm_m_s": {"best conducting": {"300 K": 1.2e-05, "600 K": 0.018, "900 K": 0.27}, "second": {"300 K": 3.9e-06, "600 K": 0.0064, "900 K": 0.1}, "third": {"300 K": 3.4e-06, "600 K": 0.0052, "900 K": 0.081}}, "undoped_carriers_of_each_sign_per_cm3": {"300 K": 27000000000000.0, "600 K": 4.6e+16, "900 K": 8.2e+17}, "fermi_level_above_the_conduction_band_bottom_eV": {"300 K": [-0.04, 0.03, 0.2, 0.47], "600 K": [-0.14, -0.02, 0.17, 0.46], "900 K": [-0.25, -0.09, 0.12, 0.43]}, "conductivity_mass_in_electron_masses": {"300 K": [0.22, 0.23, 0.25, 0.43], "600 K": [0.24, 0.24, 0.27, 0.43], "900 K": [0.27, 0.27, 0.3, 0.45]}, "seebeck_mass_in_electron_masses": {"300 K": [0.36, 0.38, 0.41, 1.3], "600 K": [0.41, 0.41, 0.5, 1.3], "900 K": [0.51, 0.52, 0.63, 1.3]}, "highest_power_factor_over_relaxation_time_1e10_W_per_m_K2_s": {"300 K": 9.5, "600 K": 37, "900 K": 73}, "doping_at_that_power_factor_per_cm3": {"300 K": 1e+21, "600 K": 1e+21, "900 K": 1e+21}, "seebeck_coefficient_at_that_power_factor_microvolt_per_K": {"300 K": -38, "600 K": -75, "900 K": -108}, "with_a_coefficient_of_at_least_100_microvolt_per_K": {"highest_power_factor_over_relaxation_time_1e10_W_per_m_K2_s": {"300 K": 4.4, "600 K": 23}, "doping_at_that_power_factor_per_cm3": {"300 K": 3e+19, "600 K": 3e+20}, "seebeck_coefficient_at_that_power_factor_microvolt_per_K": {"300 K": -121, "600 K": -100}}, "gap_of_these_bands_eV": 0.64}, "structure": {"cell": {"a": 6.535, "b": 11.348, "c": 6.549, "beta": 109.2}, "sites": [["Cu", "4a", 0, 0.0843, 0], ["Ge", "4a", 0.0035, 0.2477, 0.4945], ["Ge", "4a", 0.4824, 0.0823, 0.493], ["P", "4a", 0.1103, 0.078, 0.3638], ["P", "4a", 0.1195, 0.2469, 0.8781], ["P", "4a", 0.1354, 0.4179, 0.3748]], "relaxed_in": "r²SCAN", "starting_structure": "a calculated one from the Alexandria database"}, "ground_state": {"method": "r²SCAN", "program": "dft", "energy_above_hull_meV_per_atom": 0, "magnetic_order": "none"}, "notes_on_the_results": {"notes": ["The bands are r²SCAN's, corrected by a fit to HSE06's own levels at 40 k-points. Near the edges the fit misses a point that is left out of it by about 6 meV, on average.", "The bands have a gap of 0.64 eV, against a gap of 0.18 eV in r²SCAN with spin–orbit coupling.", "Within 0.3 eV of their bottom, the conduction bands have minima at a point near k = (0.33, 1, −0.33) (2 valleys) and at a point near k = (0.67, 0, −0.35) (2 valleys, 0.29 eV higher). Here k is in the reciprocal axes of the conventional cell. Valleys with a barrier of under 15 meV between them count as one.", "The undoped crystal's own electrons and holes change the coefficient by 10 μV/K or more up to 10¹⁸ per cm³ at 900 K, and the second set's often at heavier doping and lower temperature too. Those values hang on the gap, and on giving electrons and holes the same relaxation time.", "The highest power factor is sought among the dopings of 10¹⁷ to 10²¹ per cm³ that give the coefficient the carriers' own sign, and leave the Fermi level within 0.5 eV of the gap. At 300, 600 and 900 K it is still rising at one of those limits. At 300 and 600 K its coefficient is under 100 μV/K in size, so the carriers' own conduction of heat would leave a poor thermoelectric.", "The remaining notes are on the crystal's structure and ground state.", "In r²SCAN, a gap as narrow as this crystal's is often half the real one, or less."]}, "run_times": {"this_property": ["r²SCAN+SOC single point with band energies, 12 runs (12 atoms, 100 k-points): from 20 s (bands at 7 k-points) to 66 s (bands at 110 k-points) on 16 vCPUs (AMD EPYC), summing to 8.2 min.", "Gaussian-process model of a hybrid's correction to the bands, 3 runs: 4 to 5 s each on 4 vCPUs (AMD EPYC), summing to 14 s.", "HSE06+SOC single point with band energies, 2 runs (12 atoms, 3×3×3 k-mesh, light settings): 3.3 min (bands at 12 k-points) and 3.6 min (bands at 18 k-points) on 16 vCPUs (AMD EPYC).", "BoltzTraP2, band interpolation and Boltzmann transport (12 atoms, 14 bands, 682 irreducible k-points): 42 s on 4 vCPUs (AMD EPYC).", "BoltzTraP2, band interpolation and search for valleys (12 atoms, 14 bands, 682 irreducible k-points): 35 s on 4 vCPUs (AMD EPYC).", "Together these used 4.2 vCPU-hours."]}}